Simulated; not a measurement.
{"fragment": "BO", "formula": "BO", "face": "Ir(111)", "about": "Part of a survey of atoms and small clusters of C, B, Si and P, some with N or O, which a precursor or co-reactant might leave in the thermal atomic layer deposition of Ir on itself. The slab was cut from the crystal at rev-vdW-DF2's lattice (a = 3.859 Å), and is 11.1 Å thick, with its lowest 67% of atoms held. In rev-vdW-DF2's tests of this slab with Cl, CO and an adatom, a finer k-mesh than the energies' moved an energy of adsorption by up to 0.02 eV (1.0%), a wider cell (where the site was the same) by 0.05 eV (2.3%), and more held layers by 0.06 eV (2.9%), where the percentages are of those energies' mean size.", "method": "Plane-wave PAW DFT. rev-vdW-DF2 made the structures and vibrations, from starts that learned potentials proposed, and r²SCAN+rVV10, optB88-vdW and RPBE are single points on those structures. optB88-vdW is close kin to rev-vdW-DF2, so their agreement shows little, and RPBE has no dispersion, so it binds large fragments too weakly. A star marks what is adsorbed. Each fragment is alone in its cell on a clean face, where a film that grows is crowded and rough. Energies are electronic, with no zero-point energy unless they say so. The slab is Ir96, with its lowest 64 atoms held, in a cell of 1.03 nm² by 27.5 Å, with a dipole correction. Its k-mesh is 2×2 shifted for structures and 3×3 shifted for energies, which are extrapolated from a Gaussian smearing of 0.2 eV. Each energy had a search for lower electronic states. rev-vdW-DF2's also tested for a magnet, and the other methods have spin only where it found one. Free molecules and solids were relaxed in rev-vdW-DF2 too, in cells and meshes of their own, and each method has one cutoff for them and the slab. Atoms count as bonded within 1.22 times the sum of their covalent radii plus 0.1 Å, and hollows of different stacking aren't told apart. Wavenumbers are with the slab held still, so by the reduced mass the stretch of a bond to one of its atoms is too low, by up to about half where that atom is much the lighter.", "search": "The learned potential PET-MAD relaxed 40 starts, which were made by docking it at random sites. It then tried 16 changes to the lowest. Another learned potential relaxed 48 more starts. DFT relaxed 5 of the proposed structures.", "known_errors": ["Against 9 binding energies of H, O and small molecules on Ru, Rh and Ir, derived from measurements, the mean absolute error was 0.33 eV (29% of the mean size) in rev-vdW-DF2, 0.49 (43%) in r²SCAN+rVV10, 0.33 (29%) in optB88-vdW and 0.29 (25%) in RPBE. In rev-vdW-DF2, all of them were too strong. RPBE's error is mostly that of NH₃ and two alkanes, which it binds too weakly or not at all. In rev-vdW-DF2, 7 differences between them of over 0.2 eV (0.61 on average) were 25% off, and 100% had the right sign. So rev-vdW-DF2 missed our pass mark (0.2 eV and 25%, with differences under 50% off and 85% right in sign). Trends between faces are barely tested. No measured case had a halogen, a precursor or a large ligand, or was on Mo or a compound.", "No measured case had B, Si, P, a bare cluster or a C–C scission, and the error in an energy of formation grows with each atom.", "A random 75 early fragments were searched again, about three times as hard and from another seed. In rev-vdW-DF2 that found a state over 0.1 eV lower (3% of a mean formation energy) in 6 of them, by at most 0.8 eV. The larger ones among them had had about 50 to 65 starts on PET-MAD, where later ones have 112."], "formation_energy_eV": {"reaction": "BH3(g) + H2O(g) → BO* + 2.5 H2(g)", "rev-vdW-DF2": -2.08, "r²SCAN+rVV10": -2.09, "optB88-vdW": -2.05, "RPBE": -1.67, "range": "0.42 eV, 21% of their mean size (0.04 eV without RPBE)", "signs": "agree"}, "in_rev-vdW-DF2": {"bonded": "B to 3 Ir", "bonds_to_the_slab_Å": {"B1–Ir(s)": [2.23, 2.23, 2.23]}, "own_bonds_Å": {"B1–O2": 1.25}, "bader_charge_e": -0.07, "bader_charges_e": {"B1": 1.2, "O2": -1.27}, "work_function_eV": {"clean": 5.75, "with_it": 6.5}, "d_band_centre_of_the_bonded_atoms_when_clean_eV": -2.13, "largest_move_of_a_slab_atom_Å": 0.06, "wavenumbers_cm-1": "92 98 181 186 306 1632", "poses_and_their_eV_above_it_on_the_structures_mesh": [["B to 3 Ir", 0.0], ["B to 3 Ir; O to 1 Ir", 0.01], ["B to 3 Ir", 0.06], ["B to 2 Ir", 0.07]], "structure_Å": "B1 0.00 0.00 1.58; O2 0.01 0.00 2.83; Ir(s) 1.40 -0.81 0.04; Ir(s) 0.00 1.61 0.04; Ir(s) -1.40 -0.80 0.04"}, "run_times": ["a search for a fragment's poses with the learned potential PET-MAD (98 atoms): 165 s on 16 vCPUs (AMD EPYC).", "relaxations with a learned potential, and not DFT (98 atoms): 6 s on one shared H100.", "rev-vdW-DF2 relaxation of a slab, 6 runs (96 to 98 atoms): 58 to 361 s each on 16 vCPUs (AMD EPYC, Intel Xeon).", "rev-vdW-DF2 single point on a slab, with a search for lower electronic states, 4 runs (96 to 98 atoms): 30 to 667 s each on 16 vCPUs (AMD EPYC, Intel Xeon).", "r²SCAN+rVV10 single point on a slab, with a search for lower electronic states, 2 runs (96 to 98 atoms): 206 to 275 s each on 16 vCPUs (AMD EPYC).", "optB88-vdW single point on a slab, with a search for lower electronic states, 2 runs (96 to 98 atoms): 52 to 102 s each on 16 vCPUs (AMD EPYC).", "RPBE single point on a slab, with a search for lower electronic states, 2 runs (96 to 98 atoms): 39 to 75 s each on 16 vCPUs (AMD EPYC, Intel Xeon).", "rev-vdW-DF2 force constants of an adsorbate by finite differences in the DFT code (98 atoms): 1,030 s on 16 vCPUs (Intel Xeon)."]}